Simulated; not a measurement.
{"formula": "CdBeSe2", "space_group": "Pna2_1", "property": "point defect", "of": {"defect": "In on Cd's site"}, "method": {"name": "r²SCAN supercell at one k-point, searched from several starting structures in PBEsol, corrected for its size, and set against HSE06's band edges", "program": "VASP 6.6.1, with our DFT code for the band edges and the permittivity, and pydefect 0.10.1 for the correction"}, "notes": ["Charges from +1 to −1 were calculated, in a supercell of 64 atoms whose images lie 12.4 Å apart. There, at one mean-value k-point, away from Γ, VASP relaxed eleven defect structures with PBEsol, and then, with r²SCAN, the best at each charge that the defect held. A relaxation stops, often at its first step in the second functional, once it is predicted to gain under 4 meV more in the first or 8 meV in the second, and that gain is counted. One that runs out of steps may have up to 50 meV left. The size correction (after Kumagai and Oba) uses a static permittivity of 9.0 to 9.7 by axis.", "The remaining notes are on the crystal's structure and ground state.", "The gap in r²SCAN is typically 20 to 30% too narrow, by our tests."], "caution": "Some of these results are doubtful; see the notes after them.", "structure": {"cell": {"a": 6.785, "b": 8.032, "c": 6.525}, "sites": [["Cd", "4a", 0.0887, 0.1227, 0], ["Be", "4a", 0.0719, 0.6258, 0.0014], ["Se", "4a", 0.0534, 0.5982, 0.6575], ["Se", "4a", 0.109, 0.1518, 0.5961]], "relaxed_in": "r²SCAN", "starting_structure": "a calculated one from the Alexandria database"}, "values": {"host_band_gap_eV": 2.81, "stable_charges": null, "transition_levels": [{"charges": "+1/0", "above_valence_band_eV": null, "below_conduction_band_eV": null}, {"charges": "0/-1", "above_valence_band_eV": null, "below_conduction_band_eV": null}], "formation_energy_with_fermi_level_at_valence_band_top_eV": {"+1": -1.21, "0": null, "-1": 3.57}, "formation_energy_with_fermi_level_in_mid_gap_eV": null, "growth_for_these_energies": {"favours_the_defect": "most", "chemical_potentials_from_elements_at_0_K_eV": {"In": 0.0, "Cd": -0.17}, "in_equilibrium_with": ["the phases into which the crystal would decompose, in its place", "solid CdSe from the Materials Project", "solid InSe from the Materials Project"]}, "unpaired_electrons": {"+1": 0, "0": 1, "-1": 0}}, "ground_state": {"method": "r²SCAN", "program": "our DFT code", "energy_above_hull_meV_per_atom": 26, "magnetic_order": "none"}, "notes_on_the_results": {"notes": ["Aligned by the mean electrostatic potential, HSE06's valence-band top lies 0.30 eV below r²SCAN's, and its conduction-band bottom 0.13 eV above r²SCAN's, whose gap is 2.38 eV with the supercell's settings. Unless it is said below, a deep level stays put while those edges move, so its depth changes by that edge's shift.", "The charges' crossing (+1/−1) lies 2.39 eV above the valence-band top.", "At a charge of +1, it has 4 Se at 2.57 to 2.61 Å, where Cd had 4 Se at 2.65 Å. At a charge of −1, it has 4 Se at 2.92 to 3.04 Å and 1 Be at 3.55 Å, where Cd had 4 Se at 2.65 Å, and lies 0.4 Å off the site, and one Se atom has moved 0.8 Å away from the defect's site. At a charge of 0 the defect has the localised electron. 36% of its orbital is on one In, with 50% in all on four Se nearby. The In's 4 bonds to Se, of 2.57 to 2.61 Å, lengthen by 0.18 Å.", "These energies put the crystal 26 meV per atom above its competing phases of other formulas, which is within the functional's error, so it is taken as level with them, which narrows the chemical potentials' range or fixes them.", "The following capture's numbers are only for information, and aren't settled, since the energy of one of its two charges isn't. At a charge of 0 the defect can capture a hole from the valence-band top, which frees 2.02 eV. The atoms then move, by 3.9 amu^½ Å in mass-weighted distance, and give 0.56 eV to phonons, so the emission peaks at 1.46 eV. Of that relaxation, 0.10 eV is the correction for the cell's size, mostly for the ions' polarisation beyond it. The motion and its forces are only those within the cell. By the forces that set off that motion, the phonons' mean energy is 27 meV, and so the Huang–Rhys factor is 20. That makes the band 0.29 eV wide at half its height in the cold, and 0.42 eV at 300 K. The two states' parabolas cross 0.94 eV up, which is the classical barrier to capture without light. Any error in HSE06's gap passes into these energies.", "At a charge of 0 the electron is loosely trapped. In our tests such ones came out up to 1.1 eV deeper than in HSE06, so that charge's energy and levels aren't settled. That charge may be the lowest in mid-gap, so the energy there isn't settled.", "These numbers aren't settled, and are only for information. The charges that came out stable are +1, 0 and −1. With the Fermi level at the valence-band top, the formation energy came out at 0.81 eV at a charge of 0. A localised carrier's energy is from an orbital of the distorted cell without it, and moves with its band edge from r²SCAN to HSE06. Counted from the valence-band top, the runs put the level (+1/0) at 2.02 eV and the level (0/−1) at 2.77 eV. In mid-gap the formation energy came out at 0.19 eV.", "With the Fermi level less than 1.21 eV above the valence-band top its energy is below zero, so it would form until it had pushed the Fermi level back.", "Only the nearest neighbours are listed, so longer bonds may be left out. HSE06 often makes so wide a gap too narrow, by a few tenths of an eV or, in the widest, by over 2 eV, so levels may lie further from one edge or both than is given, and one just inside the true gap may be missed. The edges' error also passes into the formation energies of charged states, and of those with a shallow or localised carrier."], "on_the_method": {"known_error": "Twenty donors' levels were 0.15 eV from measured ones on average, but the seven deeper than 0.1 eV were 0.4 off and the worst 1.4; formation energies were 0.5 eV off for Schottky and Frenkel pairs, nearly all in halides, and a like calculation of neutral oxygen vacancies was 0.8 eV off."}}, "run_times": {"this_property": ["Our DFT code, r²SCAN single point (16 atoms, 36 k-points): 16 s on 4 vCPUs (AMD EPYC).", "Our DFT code, HSE06 single point (16 atoms, 36 k-points): 1.8 min on 16 vCPUs (AMD EPYC).", "Our DFT code, r²SCAN single point with band energies (16 atoms, 54 k-points, bands at 4 k-points): 22 s on 4 vCPUs (AMD EPYC).", "Our DFT code, r²SCAN DFPT Γ-point phonons, permittivity and Born charges with their ground state (16 atoms, 48 k-points, further k-points of its own for the field's response): 2.9 min on 16 vCPUs (AMD EPYC).", "pydefect, finite-size charge corrections, 15 runs: 2 s each on 4 vCPUs (AMD EPYC), summing to 30 s.", "Its runs, timed or not, include those on the perfect crystal, and any on an element, but not those behind its hull of competing phases."]}}